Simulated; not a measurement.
{"material": "amorphous SiO₂/largely crystalline HfO₂ with an oxide layer of 75% Ge and 25% In", "family": "dipole layers between amorphous silica and largely crystalline hafnia", "design": {"dopant": "In", "codopant": "Ge", "share": 75}, "added_cations_1e14_per_cm2": {"Ge": 5.44, "In": 1.81}, "method": "Learned potentials made this structure. NEP89 quenched the two films, and PET-MAD relaxed them, and then, with every mass set to 25 u, melted the middle of the stack at 5000 K, held it at 3200 K for 4.5 ps, cooled it to 1400 K in 9 ps and then to 100 K, and relaxed it. r²SCAN at 500 eV (PAW, Γ point, dipole correction) then relaxed it for up to 12 steps, towards 0.12 eV/Å. Atoms tagged 0 stayed where the potentials put them, and those tagged 2 moved as one body. The undoped stacks' and crystalline oxides' values were calculated beforehand in the DFT code, with the same PAW files. A threshold shift is the vacuum step of a blank, which is the same stack with a layer of HfO₂, less this stack's.", "check_against_measurements": "This method missed its check: for six elements, differences between mean shifts were 0.32 V off, where 0.25 was allowed and predicting no change gives 0.44. That supports a large change's direction, and not its size. The other quantities are unchecked. No measured shift was compared for Ge. No measured shift was compared for In.", "limits": "There is no silicon channel, gate metal or fixed charge, and the layer was put at the interface by hand. The potentials have no explicit long-range electrostatics. PET-MAD's energies favour large dipoles more than r²SCAN's do, so it probably exaggerates differences between layers. The slab's free faces can set its gap. The melt's height is fixed by an assumed volume for each oxide, which the added thickness mostly repeats.", "note": "This is one small glass. Its step scatters from glass to glass by 0.6 to 1.2 V, depending on the layer, so only the mean of many is a prediction. A state's shares are as the DFT code divides it among the atoms, and another division would give other shares.", "zero_of_the_shifts": "The blank only adds HfO₂ to HfO₂, which should shift nothing, yet its vacuum step lies 0.26 ± 0.05 V from that of the stack with no layer, for an unknown cause. So the zero of these shifts is unsure by about that much, and those from the blank were mostly more negative than the measured ones. This layer's mean shift is negative from the blank and positive from the stack with no layer, so the calculation doesn't show which way it moves a threshold.", "threshold_shift_of_all_cells_V": {"mean": -0.107, "standard_error": 0.071, "cells": 124, "mean_from_the_stack_with_no_layer": 0.168}, "r2SCAN": {"vacuum_step_hafnia_less_silica_eV": -1.115, "slab_gap_eV": 3.675, "highest_filled_state_shares": {"O": 0.96, "Si": 0.0, "Hf": 0.04, "Ge": 0.0, "In": 0.0}, "lowest_empty_state_shares": {"O": 0.57, "Si": 0.02, "Hf": 0.04, "Ge": 0.14, "In": 0.24}, "threshold_shift_V": -0.303, "largest_force_left_eV_per_angstrom": 0.089, "dopants": {"Ge": {"effective_coordination_number": 4.17, "oxygen_bond_angstrom": 1.772, "share_of_its_oxygens_on_Si": 0.36, "share_of_its_oxygens_on_Hf": 0.41}, "In": {"effective_coordination_number": 4.83, "oxygen_bond_angstrom": 2.117, "share_of_its_oxygens_on_Si": 0.22, "share_of_its_oxygens_on_Hf": 0.56}}, "Si_O_Si_bridges": 43, "oxygens_on_one_Si": 10, "O_O_bonds": 0}, "structure_from_the_learned_potentials": {"cell_angstrom": [10.5, 10.5, 29.0], "elements": "O O O O O O Si O O O O O Si Si O O Si O O Si O O Si Si O O O Si O Si Si O O O O O Si O O O Si O O Si Si Si O Si Si Si Si Si O O Si Si O O O O O Si O O Si O O O O O O O Hf O Hf Hf O Hf Hf Hf O Hf O O O O O O O Hf Hf O Hf Hf O O O O Hf O O O Hf O O O O Hf O O O O O Hf O O O Hf Hf Hf O Hf O O O Hf Hf O O O O O O O O O O Hf Hf O O O Hf O O O O O Ge O O O O Ge O Ge Ge In Ge O In Ge O O O O O", "tags": "11011101000011110100001111110101011001101010001011111001111110011000000121112121222212212121211121221121211211122111211112222122112212222121112211111111111111111111111", "positions_angstrom": [[7.137, 0.598, 10.682], [1.774, 10.297, 12.241], [5.738, 10.232, 6.209], [5.841, 7.41, 13.471], [0.4, 4.901, 13.732], [6.626, 3.005, 11.561], [6.43, 6.566, 7.437], [2.031, 6.084, 11.278], [1.25, 0.537, 7.322], [0.655, 1.933, 5.202], [3.642, 8.702, 6.647], [6.142, 5.999, 8.959], [3.271, 2.647, 12.996], [5.116, 6.791, 9.953], [10.046, 1.379, 9.029], [4.318, 9.218, 12.564], [0.728, 7.141, 7.838], [2.293, 1.936, 9.326], [9.621, 7.134, 5.292], [8.644, 1.46, 8.177], [10.139, 5.967, 7.596], [3.02, 0.403, 5.529], [3.296, 5.423, 12.015], [7.99, 0.124, 11.976], [10.412, 6.954, 18.213], [7.068, 9.46, 12.616], [9.939, 5.913, 11.427], [9.551, 5.316, 12.881], [0.461, 9.756, 5.097], [5.776, 8.526, 12.299], [0.999, 1.764, 8.359], [4.565, 5.804, 11.083], [2.16, 6.698, 7.186], [0.74, 7.352, 9.469], [5.011, 2.071, 9.778], [4.944, 6.432, 6.723], [1.363, 0.512, 5.706], [7.602, 2.449, 9.012], [1.471, 0.76, 16.293], [7.773, 0.113, 7.95], [3.73, 1.146, 9.42], [8.379, 9.39, 5.78], [4.106, 3.036, 14.357], [7.14, 9.61, 6.837], [4.124, 10.233, 6.587], [3.674, 7.267, 7.358], [3.923, 1.269, 12.525], [10.28, 2.947, 6.187], [0.678, 6.904, 11.03], [8.81, 6.881, 15.337], [0.312, 9.667, 12.54], [6.578, 2.064, 10.221], [8.755, 3.941, 12.655], [0.056, 8.493, 7.243], [9.87, 8.713, 5.79], [3.351, 10.354, 11.975], [9.516, 10.163, 11.663], [0.517, 8.118, 12.102], [3.248, 3.786, 11.889], [6.883, 3.273, 14.325], [8.089, 1.374, 13.006], [9.252, 5.818, 6.24], [8.962, 2.128, 6.725], [5.87, 7.974, 10.784], [7.565, 2.899, 12.893], [9.746, 4.379, 5.596], [3.961, 7.389, 8.953], [6.796, 8.162, 7.501], [7.65, 5.815, 6.645], [4.055, 0.388, 8.08], [0.745, 3.134, 7.502], [3.57, 10.383, 10.397], [5.218, 6.668, 22.373], [10.419, 4.38, 18.27], [5.317, 0.607, 18.423], [8.658, 5.649, 18.444], [5.218, 2.784, 23.847], [7.003, 8.384, 19.715], [3.468, 4.08, 23.477], [1.705, 0.44, 18.539], [1.718, 2.785, 23.849], [6.969, 9.332, 23.474], [10.468, 0.302, 22.088], [6.968, 2.831, 21.892], [6.866, 9.83, 18.188], [5.221, 8.037, 23.844], [5.218, 10.477, 23.899], [5.189, 6.954, 20.226], [3.466, 2.83, 21.892], [1.525, 5.544, 18.628], [3.468, 9.331, 23.474], [8.755, 6.982, 20.192], [6.966, 4.081, 23.476], [10.392, 2.998, 19.805], [5.221, 9.569, 19.968], [1.642, 4.141, 20.129], [3.468, 0.303, 22.085], [8.654, 1.689, 20.222], [8.716, 6.667, 22.374], [10.472, 8.081, 21.888], [1.786, 9.518, 20.033], [8.705, 4.224, 20.035], [10.468, 9.328, 23.476], [1.752, 1.655, 20.245], [3.469, 5.553, 22.087], [6.944, 4.526, 18.261], [5.174, 1.715, 20.129], [1.718, 6.667, 22.372], [8.884, 9.478, 19.643], [3.274, 1.88, 18.214], [3.758, 7.408, 18.176], [8.719, 8.036, 23.845], [8.718, 10.478, 23.903], [6.984, 3.156, 19.799], [3.375, 4.748, 18.366], [1.771, 2.348, 13.549], [10.469, 2.828, 21.894], [8.567, 0.535, 18.34], [0.03, 8.291, 19.756], [3.42, 3.187, 19.818], [5.128, 1.621, 16.308], [5.219, 1.418, 22.374], [3.469, 8.08, 21.89], [1.718, 5.226, 23.9], [5.218, 5.227, 23.901], [5.271, 5.68, 18.503], [1.718, 1.417, 22.376], [8.72, 2.786, 23.849], [5.031, 4.444, 16.353], [5.199, 4.254, 20.007], [8.714, 5.226, 23.903], [6.967, 5.553, 22.087], [1.734, 6.926, 20.16], [6.972, 8.081, 21.889], [1.718, 8.035, 23.843], [6.971, 0.305, 22.086], [1.719, 10.476, 23.902], [3.566, 8.471, 19.874], [10.467, 4.081, 23.478], [3.581, 9.894, 17.962], [8.726, 5.71, 16.411], [1.774, 6.267, 16.691], [8.72, 1.418, 22.377], [10.466, 5.553, 22.089], [7.599, 7.953, 15.564], [6.929, 7.016, 18.3], [4.765, 6.943, 16.043], [9.091, 0.194, 16.45], [0.772, 3.427, 14.546], [10.48, 10.097, 14.064], [7.004, 1.851, 18.226], [10.455, 1.476, 18.417], [9.997, 2.365, 15.022], [0.905, 7.859, 16.644], [10.172, 7.762, 15.45], [5.593, 3.093, 15.436], [3.824, 8.504, 16.708], [3.312, 5.444, 15.494], [10.385, 0.673, 15.436], [5.109, 9.359, 15.776], [3.058, 2.029, 16.099], [5.947, 7.929, 15.13], [2.334, 8.585, 15.807], [0.668, 9.198, 17.863], [8.724, 6.353, 13.79], [1.928, 3.779, 15.835], [3.371, 5.843, 13.537]]}, "structure_after_r2SCAN": {"cell_angstrom": [10.5, 10.5, 29.0], "elements": "O O O O O O Si O O O O O Si Si O O Si O O Si O O Si Si O O O Si O Si Si O O O O O Si O O O Si O O Si Si Si O Si Si Si Si Si O O Si Si O O O O O Si O O Si O O O O O O O Hf O Hf Hf O Hf Hf Hf O Hf O O O O O O O Hf Hf O Hf Hf O O O O Hf O O O Hf O O O O Hf O O O O O Hf O O O Hf Hf Hf O Hf O O O Hf Hf O O O O O O O O O O Hf Hf O O O Hf O O O O O Ge O O O O Ge O Ge Ge In Ge O In Ge O O O O O", "tags": "11011101000011110100001111110101011001101010001011111001111110011000000121112121222212212121211121221121211211122111211112222122112212222121112211111111111111111111111", "positions_angstrom": [[7.12, 0.545, 10.695], [1.683, 10.238, 12.158], [5.738, 10.232, 6.209], [5.791, 7.309, 13.449], [0.411, 4.776, 13.747], [6.627, 2.943, 11.582], [6.43, 6.566, 7.437], [2.014, 5.97, 11.262], [1.25, 0.537, 7.322], [0.655, 1.933, 5.202], [3.642, 8.702, 6.647], [6.142, 5.999, 8.959], [3.252, 2.544, 12.992], [5.092, 6.751, 9.949], [10.045, 1.377, 9.023], [4.186, 9.083, 12.546], [0.728, 7.141, 7.838], [2.287, 1.919, 9.332], [9.621, 7.134, 5.292], [8.644, 1.46, 8.177], [10.139, 5.967, 7.596], [3.02, 0.403, 5.529], [3.287, 5.309, 11.987], [7.91, 0.036, 12.015], [10.394, 6.758, 18.214], [6.927, 9.426, 12.655], [9.946, 5.797, 11.431], [9.57, 5.17, 12.876], [0.461, 9.756, 5.097], [5.676, 8.453, 12.316], [0.999, 1.764, 8.359], [4.536, 5.72, 11.036], [2.16, 6.698, 7.186], [0.731, 7.308, 9.476], [5.007, 2.025, 9.805], [4.944, 6.432, 6.723], [1.363, 0.512, 5.706], [7.596, 2.421, 9.032], [1.466, 0.597, 16.291], [7.773, 0.113, 7.95], [3.72, 1.118, 9.43], [8.379, 9.39, 5.78], [4.1, 2.93, 14.346], [7.14, 9.61, 6.837], [4.124, 10.233, 6.587], [3.674, 7.267, 7.358], [3.877, 1.147, 12.542], [10.28, 2.947, 6.187], [0.67, 6.807, 11.027], [8.789, 6.686, 15.333], [0.261, 9.555, 12.541], [6.574, 2.014, 10.238], [8.81, 3.773, 12.65], [0.056, 8.493, 7.243], [9.87, 8.713, 5.79], [3.27, 10.264, 11.951], [9.42, 10.023, 11.72], [0.501, 8.013, 12.106], [3.255, 3.671, 11.868], [6.869, 3.252, 14.318], [8.021, 1.274, 13.056], [9.252, 5.818, 6.24], [8.962, 2.128, 6.725], [5.819, 7.928, 10.798], [7.561, 2.811, 12.911], [9.746, 4.379, 5.596], [3.961, 7.389, 8.953], [6.796, 8.162, 7.501], [7.65, 5.815, 6.645], [4.055, 0.388, 8.08], [0.745, 3.134, 7.502], [3.546, 10.34, 10.382], [5.203, 6.465, 22.368], [10.412, 4.17, 18.265], [5.316, 0.389, 18.424], [8.646, 5.44, 18.439], [5.202, 2.581, 23.842], [6.993, 8.166, 19.713], [3.453, 3.877, 23.472], [1.695, 0.248, 18.528], [1.703, 2.582, 23.844], [6.954, 9.128, 23.469], [10.453, 0.098, 22.083], [6.953, 2.627, 21.887], [6.86, 9.61, 18.198], [5.206, 7.833, 23.84], [5.203, 10.273, 23.894], [5.17, 6.756, 20.222], [3.451, 2.626, 21.887], [1.508, 5.343, 18.623], [3.453, 9.128, 23.469], [8.74, 6.774, 20.19], [6.951, 3.877, 23.472], [10.382, 2.798, 19.801], [5.196, 9.374, 19.959], [1.623, 3.952, 20.131], [3.453, 0.099, 22.08], [8.631, 1.48, 20.216], [8.701, 6.463, 22.37], [10.456, 7.878, 21.883], [1.777, 9.327, 20.027], [8.689, 4.016, 20.026], [10.453, 9.125, 23.471], [1.75, 1.462, 20.236], [3.454, 5.35, 22.083], [6.933, 4.309, 18.25], [5.161, 1.513, 20.121], [1.703, 6.463, 22.367], [8.882, 9.264, 19.634], [3.264, 1.693, 18.205], [3.766, 7.217, 18.159], [8.704, 7.832, 23.841], [8.703, 10.274, 23.899], [6.968, 2.944, 19.793], [3.357, 4.545, 18.373], [1.75, 2.25, 13.53], [10.454, 2.625, 21.89], [8.553, 0.324, 18.344], [0.029, 8.09, 19.755], [3.4, 2.991, 19.817], [5.139, 1.486, 16.278], [5.204, 1.214, 22.369], [3.454, 7.876, 21.885], [1.703, 5.023, 23.895], [5.203, 5.023, 23.896], [5.258, 5.459, 18.491], [1.703, 1.213, 22.371], [8.704, 2.583, 23.844], [5.005, 4.294, 16.371], [5.189, 4.053, 20.003], [8.699, 5.023, 23.898], [6.952, 5.349, 22.082], [1.725, 6.727, 20.152], [6.957, 7.878, 21.884], [1.703, 7.832, 23.838], [6.956, 0.101, 22.082], [1.704, 10.273, 23.897], [3.554, 8.263, 19.869], [10.452, 3.877, 23.474], [3.562, 9.71, 17.936], [8.721, 5.511, 16.406], [1.761, 6.087, 16.695], [8.705, 1.215, 22.373], [10.451, 5.35, 22.084], [7.573, 7.745, 15.56], [6.912, 6.807, 18.299], [4.73, 6.785, 15.985], [9.075, 0.03, 16.446], [0.755, 3.289, 14.559], [10.497, 9.952, 14.083], [6.989, 1.632, 18.219], [10.439, 1.269, 18.428], [9.987, 2.22, 15.038], [0.887, 7.672, 16.626], [10.151, 7.566, 15.434], [5.586, 2.97, 15.426], [3.799, 8.327, 16.695], [3.288, 5.293, 15.468], [10.376, 0.528, 15.452], [5.111, 9.2, 15.802], [3.061, 1.873, 16.106], [5.928, 7.78, 15.119], [2.313, 8.399, 15.786], [0.669, 8.999, 17.855], [8.694, 6.167, 13.784], [1.922, 3.618, 15.845], [3.376, 5.714, 13.513]]}, "run_times": ["melt and quench of 2 cells with the learned potential PET-MAD, 64 runs (167 atoms): 2,345 to 8,513 s each on 4 vCPUs (AMD EPYC, Intel Xeon).", "r²SCAN relaxation, 126 runs (167 atoms): 116 to 744 s each on 16 vCPUs (AMD EPYC, Intel Xeon).", "HSE06 single point, 4 runs (167 atoms): 436 to 985 s each on 16 vCPUs (AMD EPYC, Intel Xeon).", "r²SCAN relaxation (167 atoms): 988 s on 16 vCPUs (Intel Xeon)."]}